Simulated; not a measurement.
{"formula": "Zr2Co2In", "space_group": "P4/mbm", "property": "surface energy and work function", "of": {"face": "(2 0 1)", "termination": "Co, with Zr at 0.20 Å beneath it as cut"}, "method": {"name": "r²SCAN on a slab", "program": "dft", "known_error": "In our r²SCAN tests on four faces of Fe and Ni, work functions were 0.25 to 1.0 eV too low, and Fe's mean surface energy matched measurement; other magnets' are untested."}, "notes": ["The slab was started in the crystal's magnetic order, and no other was tried at the face.", "The surface stress is rough: in our test on one face of a metal, it went from 0.8 to 1.9 N/m with the mesh and the thickness.", "The moments are sizes, for each element's outermost atoms, however deep those lie. Each is within a sphere whose radius is about 0.4 of its atom's shortest bond, so a change in that bond at the face changes the value by that alone.", "The slab is bare and stoichiometric. A learned potential (PET-OMat) chose its cut and starting positions, from which r²SCAN relaxed it. A reconstruction may have been missed, and no other thickness was tried.", "The remaining notes are on the crystal's structure and ground state.", "r²SCAN puts the magnetic metals Cr, Fe and Co too low in energy beside many of their compounds, so one that has been made can seem unstable, most of all where that element is among its competing phases.", "r²SCAN can give a metal moments that are too large, or that the real one lacks, and can choose the wrong order."], "values": {"surface_energy_J_per_m2": 1.76, "work_function_eV": 4.0, "tensile_surface_stress_averaged_over_directions_N_per_m": 1.6, "outer_atoms_move_out_from_slab_middle_A": {"Co": -0.16}, "moment_within_spheres_of_topmost_atoms_μB": {"Co": 1.6}, "their_moment_within_spheres_in_the_crystal_μB": {"Co": 1.4}}, "structure": {"cell": {"a": 7.23, "c": 3.336}, "sites": [["Zr", "4g", 0.1738, 0.6738, 0], ["Co", "4h", 0.3826, 0.8826, 0.5], ["In", "2b", 0, 0, 0.5]], "relaxed_in": "r²SCAN", "starting_structure": "a calculated one from the Materials Project", "slab": {"atoms": 50, "thickness_A": 12.3, "surface_cell": {"a": 7.23, "b": 9.84, "gamma": 90.0}}}, "ground_state": {"method": "r²SCAN", "program": "dft", "energy_above_hull_meV_per_atom": 1, "magnetic_order": "antiferromagnetic"}, "notes_on_the_results": {"notes": ["The cut breaks 16.9 Zr–Co (2.71 to 2.72 Å), 11.2 Zr–In (3.15 Å), 5.6 Co–In (2.89 Å), 5.6 Zr–Zr (3.34 Å) and 2.8 In–In (3.34 Å) bonds per nm², for the two new faces together."]}, "run_times": {"this_property": ["The learned potential PET-OMat, first guess at the structure, which DFT may not use (10 atoms): 10 s on 4 vCPUs (Intel Xeon).", "The learned potential PET-OMat, screening and relaxations of candidate slabs, 3 runs (at most 96 atoms): from 25 s (1 face) to 95 s (10 faces) on 16 vCPUs (Intel Xeon), summing to 2.6 min.", "r²SCAN relaxation in a fixed cell, 4 runs (spin-polarised, cell with vacuum): from 2.7 min (30 atoms, 44 k-points, 6 steps) to 5.4 min (30 atoms, 44 k-points, 7 steps) on 16 vCPUs (AMD EPYC), summing to 17 min.", "r²SCAN single point, 7 runs (spin-polarised): from 53 s (10 atoms, 1,224 k-points) to 5.8 min (30 atoms, 102 k-points, cell with vacuum) on 16 vCPUs (AMD EPYC), summing to 20 min.", "Together these used 11 vCPU-hours.", "These runs were for 4 cuts of its faces together."]}}